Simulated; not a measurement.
{"formula": "Zr2Cr3Si", "space_group": "Cmcm", "property": "magnetocrystalline anisotropy and orbital moments", "method": {"name": "r²SCAN with spin–orbit coupling, in the projected form, by second variation, summed by tetrahedra, without the spins' canting", "program": "dft", "known_error": "On 20 ferromagnetic metals in our tests, given their measured structures and orders, it had the measured easy direction for 16 and the anisotropy constant within a factor of two for 10, but another order can reverse its sign. r²SCAN has no unique form for spins that can tilt. On 60 random magnets with small cells, in the DFT code but with smearing, older PAW data and coarser k-meshes, the spin–orbit part in its multicollinear form, which we trust less, differed from the projected form's by a median of 21%, and had the other sign for 6."}, "notes": ["The anisotropy field is 2K/M, the magnetic hardness is √(K/μ₀M²), and the bound on the energy product is for a coercivity as large as that field.", "The remaining notes are on the crystal's structure and ground state.", "r²SCAN puts the magnetic metals Cr, Fe and Co too low in energy beside many of their compounds, so one that has been made can seem unstable, most of all where that element is among its competing phases.", "A non-collinear magnetic order, of which none was calculated, may be lower.", "r²SCAN can give a metal moments that are too large, or that the real one lacks, and can choose the wrong order.", "r²SCAN's large moments on Cr made several metals' volumes over 5% too large in our tests."], "values": {"anisotropy_constant_MJ_per_m3": 0.23, "anisotropy_energy_meV_per_magnetic_atom": 0.047, "easy_axis": "a", "hard_axis": "b", "direction_is_clear_of_the_k_point_error": true, "anisotropy_field_T": 1.9, "magnetic_hardness_parameter": 1.79, "bound_on_the_energy_product_kJ_per_m3": 18, "spin_magnetisation_T": 0.3, "orbital_moments_μB": {"spins along a": {"Zr": -0.009, "Cr2": -0.023, "Cr1": -0.02}, "spins along c": {"Zr": -0.01, "Cr2": -0.019, "Cr1": -0.015}}}, "structure": {"cell": {"a": 5.393, "b": 8.705, "c": 8.362}, "sites": [["Zr", "8f", 0, 0.3356, 0.0576], ["Cr", "4c", 0, 0.8272, 0.25], ["Cr", "8g", 0.2475, 0.587, 0.25], ["Si", "4a", 0, 0, 0]], "relaxed_in": "r²SCAN", "starting_structure": "a calculated one from the Alexandria database"}, "ground_state": {"method": "r²SCAN", "program": "dft", "energy_above_hull_meV_per_atom": 208, "magnetic_order": "ferrimagnetic"}, "notes_on_the_results": {"notes": ["In the calculated order, spins are opposed in all of the Cr1–Cr2 pairs at 2.48 Å and in all at 2.64 Å. An element's sites are numbered as they come in the structure. The real crystal's pattern can be another.", "Spin–orbit coupling is added to the collinear state by second variation. In r²SCAN the spin moments within atomic spheres are Zr −0.24, Cr2 2.69, Cr1 −2.53 μB.", "The easiest direction is a. Spins along c cost 0.047 meV per magnetic atom more, and along b, the hardest, 0.230. The barrier between the first two is K = 0.230 MJ/m³, to within about 0.013 from the k-points and how they are summed.", "In meV per magnetic atom, the energy along c less that along a is made of +0.0267 from spin–orbit coupling in second variation with smearing, +0.0023 from removing the smearing and +0.0179 from the dipolar fields between the atoms (without a sample's shape). Half the change in each element's spin–orbit energy is Zr +0.0079, Cr +0.0182, Si −0.0022. That splits what two elements cause together equally between them, and would add up to the first part if second order were exact.", "Orbital moments are means over a site's atoms, projected on orthogonalised (Löwdin) atomic orbitals, in second variation, and positive where parallel to the atom's spin.", "The dipolar part is summed over the spin density of the run without spin–orbit coupling. It leaves out each atom's field on itself, taking an atom to be all the points that lie nearest to it. With touching spheres as the atoms, it would be +0.0164 meV per magnetic atom, in place of +0.0179.", "In its projected form, r²SCAN sees the spin density only along the direction that is being tested, so a tilt of the spins away from that direction has no exchange field. Symmetry lets the spins cant when they lie along some of these directions. The projected form leaves out the energy of that canting, which can exceed the whole anisotropy, and reverse its sign.", "The finest k-mesh has 1,440 points. The directions' energies are summed on it by tetrahedra, which have no smearing but converge more slowly with the k-mesh. The density, the spin and orbital moments and the elements' shares have a Gaussian smearing of 0.1 eV. The PAW data and the cutoff, of 528 eV, are the defaults of the DFT code.", "The anisotropy is for 0 K, and includes the dipolar energy. We haven't tested the orbital moments against measurements. The anisotropy belongs to the distorted crystal, and can be quite different in space group P6_3/mmc, with which the relaxation began.", "The remaining notes are on the crystal's structure and ground state.", "The crystal's relaxation began in space group P6_3/mmc with 12 atoms in the primitive cell, and didn't keep that symmetry."]}, "run_times": {"this_property": ["r²SCAN single point (12 atoms, 180 k-points, spin-polarised): 60 s on 4 vCPUs (Intel Xeon).", "NumPy and SciPy, dipolar sum over the spin density: 11 s on 4 vCPUs (Intel Xeon).", "r²SCAN single point with force-theorem magnetic anisotropy, continued from the converged state (12 atoms, 180 k-points, 1,440-point k-mesh for the non-self-consistent bands, spin-polarised): 8.9 min on 4 vCPUs (Intel Xeon).", "Together these used 41 vCPU-minutes."]}}